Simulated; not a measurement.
{"material": "amorphous SiO₂/largely crystalline HfO₂ with an oxide layer of 75% Ce and 25% Ta", "family": "dipole layers between amorphous silica and largely crystalline hafnia", "design": {"dopant": "Ce", "codopant": "Ta", "share": 25}, "added_cations_1e14_per_cm2": {"Ce": 5.44, "Ta": 1.81}, "method": "Learned potentials made this structure. NEP89 quenched the two films, and PET-MAD relaxed them, and then, with every mass set to 25 u, melted the middle of the stack at 5000 K, held it at 3200 K for 4.5 ps, cooled it to 1400 K in 9 ps and then to 100 K, and relaxed it. r²SCAN at 500 eV (PAW, Γ point, dipole correction) then relaxed it for up to 12 steps, towards 0.12 eV/Å. Atoms tagged 0 stayed where the potentials put them, and those tagged 2 moved as one body. The undoped stacks' and crystalline oxides' values were calculated beforehand in the DFT code, with the same PAW files. A threshold shift is the vacuum step of a blank, which is the same stack with a layer of HfO₂, less this stack's.", "check_against_measurements": "This method missed its check: for six elements, differences between mean shifts were 0.32 V off, where 0.25 was allowed and predicting no change gives 0.44. That supports a large change's direction, and not its size. The other quantities are unchecked. No measured shift was compared for Ce.", "limits": "There is no silicon channel, gate metal or fixed charge, and the layer was put at the interface by hand. The potentials have no explicit long-range electrostatics. PET-MAD's energies favour large dipoles more than r²SCAN's do, so it probably exaggerates differences between layers. The slab's free faces can set its gap. The melt's height is fixed by an assumed volume for each oxide, which the added thickness mostly repeats.", "note": "This is one small glass. Its step scatters from glass to glass by 0.6 to 1.2 V, depending on the layer, so only the mean of many is a prediction. A state's shares are as the DFT code divides it among the atoms, and another division would give other shares.", "zero_of_the_shifts": "The blank only adds HfO₂ to HfO₂, which should shift nothing, yet its vacuum step lies 0.26 ± 0.05 V from that of the stack with no layer, for an unknown cause. So the zero of these shifts is unsure by about that much, and those from the blank were mostly more negative than the measured ones.", "threshold_shift_of_all_cells_V": {"mean": -0.373, "standard_error": 0.055, "cells": 120, "mean_from_the_stack_with_no_layer": -0.098}, "r2SCAN": {"vacuum_step_hafnia_less_silica_eV": -0.394, "slab_gap_eV": 0.277, "highest_filled_state_shares": {"Si": 0.0, "O": 0.95, "Hf": 0.05, "Ce": 0.0, "Ta": 0.0}, "lowest_empty_state_shares": {"Si": 0.0, "O": 0.04, "Hf": 0.0, "Ce": 0.96, "Ta": 0.0}, "threshold_shift_V": -1.299, "largest_force_left_eV_per_angstrom": 0.548, "dopants": {"Ce": {"effective_coordination_number": 5.13, "oxygen_bond_angstrom": 2.228, "share_of_its_oxygens_on_Si": 0.39, "share_of_its_oxygens_on_Hf": 0.46}, "Ta": {"effective_coordination_number": 4.63, "oxygen_bond_angstrom": 1.916, "share_of_its_oxygens_on_Si": 0.44, "share_of_its_oxygens_on_Hf": 0.11}}, "Si_O_Si_bridges": 40, "oxygens_on_one_Si": 16, "O_O_bonds": 0}, "structure_from_the_learned_potentials": {"cell_angstrom": [10.5, 10.5, 30.0], "elements": "Si O O O O O Si O O O O O Si Si O Si O O O Si O O O Si O Si Si Si O O Si Si O Si Si Si O O O Si Si O Si O O Si O O O O O Si O Si O O O O Si O Si O Si O O O O O O O O O O O O O O O Hf Hf O O O O O Hf Hf Hf Hf O O O O O O O Hf O Hf Hf O Hf O Hf Hf O O O O O Hf O O O O O O Hf O O O Hf O O Hf Hf O Hf O O Hf O Hf Hf O Hf O O O O O O Hf Hf O O O O Ce Ce Ta O O O O O O O O O O O O Ta Ce Ce Ce Ce O", "tags": "1101111100111111100001001000011101100010000010000010101010100010111001111112221212212121112122112122222122211121121221121211111222122122111222111111111111111111111111111", "positions_angstrom": [[0.873, 1.334, 11.541], [8.64, 1.133, 14.648], [5.498, 1.942, 7.919], [5.501, 7.589, 12.016], [1.154, 9.815, 14.339], [3.696, 7.755, 10.039], [2.519, 6.807, 9.537], [3.507, 7.167, 19.054], [8.62, 5.064, 6.82], [3.021, 6.167, 8.126], [6.564, 8.413, 15.333], [0.468, 7.23, 14.933], [5.024, 8.365, 10.698], [7.753, 3.565, 12.787], [7.53, 4.659, 13.998], [1.083, 5.977, 11.91], [7.756, 4.316, 11.364], [2.45, 4.68, 5.917], [6.457, 4.384, 8.149], [3.416, 8.642, 6.381], [3.221, 0.674, 7.559], [8.377, 5.83, 9.316], [1.993, 8.897, 7.177], [6.089, 3.212, 7.097], [1.622, 2.476, 12.389], [8.752, 9.887, 7.442], [2.376, 6.126, 6.611], [6.188, 8.374, 7.932], [5.011, 3.895, 6.094], [3.875, 1.678, 10.031], [5.585, 1.4, 13.523], [3.648, 0.615, 11.219], [9.232, 0.253, 6.142], [8.688, 5.58, 10.88], [9.834, 1.713, 13.763], [0.744, 7.982, 7.703], [3.233, 3.182, 7.912], [9.786, 8.64, 7.614], [1.12, 7.603, 9.233], [7.53, 5.58, 7.936], [8.826, 3.444, 6.721], [0.48, 1.343, 7.76], [0.002, 1.269, 6.2], [3.533, 9.895, 5.35], [2.193, 5.798, 10.737], [3.462, 3.5, 6.313], [7.404, 2.807, 6.25], [4.726, 8.61, 7.314], [8.807, 0.345, 8.761], [3.287, 2.171, 5.406], [5.929, 6.923, 17.443], [3.953, 1.818, 8.461], [2.063, 0.24, 11.214], [2.821, 0.724, 5.953], [4.877, 1.872, 14.896], [9.991, 2.781, 5.793], [8.602, 8.851, 13.564], [9.069, 2.975, 8.263], [5.311, 7.812, 16.274], [6.768, 6.92, 7.514], [9.789, 1.638, 8.82], [0.836, 6.633, 6.773], [8.16, 4.923, 15.55], [7.237, 9.408, 7.268], [4.625, 9.882, 11.063], [0.017, 1.818, 10.249], [2.243, 4.005, 15.712], [3.229, 7.18, 5.7], [1.272, 0.677, 5.439], [10.237, 5.294, 11.291], [4.516, 6.84, 15.192], [6.164, 8.459, 9.543], [8.858, 5.41, 21.07], [0.506, 1.963, 14.858], [8.43, 1.88, 20.994], [9.738, 5.433, 24.6], [1.681, 5.438, 24.64], [7.249, 3.69, 22.832], [1.929, 1.769, 19.468], [0.533, 0.183, 24.22], [2.921, 3.628, 19.121], [9.776, 3.682, 22.643], [1.682, 8.932, 24.64], [5.747, 8.974, 20.844], [4.483, 5.444, 24.581], [9.599, 0.272, 20.375], [3.114, 8.937, 23.105], [9.486, 3.605, 20.462], [0.666, 3.956, 17.049], [3.213, 9.055, 20.932], [4.484, 1.944, 24.583], [8.667, 9.085, 21.056], [9.775, 7.184, 22.644], [4.524, 7.189, 22.623], [6.372, 0.01, 13.639], [8.971, 0.841, 18.561], [8.366, 5.44, 23.128], [0.414, 4.35, 19.12], [8.366, 1.94, 23.127], [0.534, 7.185, 24.222], [7.252, 7.192, 22.832], [5.774, 0.192, 24.215], [4.483, 8.942, 24.579], [2.147, 8.776, 19.235], [0.535, 3.684, 24.222], [1.995, 0.184, 22.822], [4.523, 3.688, 22.627], [8.927, 6.133, 18.379], [2.75, 0.933, 16.039], [3.272, 5.401, 21.026], [5.776, 3.691, 24.215], [0.39, 2.07, 20.627], [9.246, 3.006, 13.011], [6.923, 5.442, 24.644], [4.429, 9.086, 16.653], [1.998, 3.688, 22.825], [9.739, 8.941, 24.599], [5.061, 7.212, 20.511], [9.444, 8.622, 18.689], [1.685, 1.934, 24.639], [7.098, 4.46, 16.636], [5.776, 7.192, 24.212], [5.503, 5.081, 19.75], [9.361, 9.414, 15.915], [2.114, 5.621, 19.375], [6.989, 5.492, 18.419], [3.26, 1.817, 21.002], [3.115, 1.937, 23.108], [6.926, 1.944, 24.65], [7.248, 0.194, 22.833], [4.48, 3.553, 20.484], [6.923, 8.943, 24.645], [3.114, 5.439, 23.107], [4.751, 0.121, 20.45], [1.995, 7.187, 22.82], [8.366, 8.943, 23.126], [5.82, 0.022, 18.721], [7.048, 6.999, 19.922], [1.494, 5.856, 17.283], [4.522, 0.19, 22.626], [9.743, 1.934, 24.596], [9.774, 0.181, 22.641], [9.043, 7.293, 20.246], [4.593, 0.594, 17.019], [0.717, 7.577, 12.253], [8.352, 6.523, 15.415], [1.781, 5.412, 13.26], [9.611, 4.264, 15.899], [7.017, 7.132, 13.452], [2.471, 6.169, 15.182], [7.633, 10.075, 15.113], [8.248, 6.826, 11.804], [4.189, 1.327, 12.592], [6.671, 0.444, 16.395], [0.889, 7.2, 19.818], [3.291, 0.245, 18.762], [0.936, 2.09, 17.686], [5.733, 1.988, 20.482], [10.262, 0.659, 12.561], [0.936, 10.35, 19.633], [5.171, 2.37, 17.785], [8.007, 3.736, 19.085], [1.415, 8.828, 17.269], [10.5, 8.556, 13.722], [0.713, 0.189, 16.507], [9.916, 7.486, 17.096], [2.678, 2.341, 14.344], [7.069, 1.799, 18.555], [6.551, 2.501, 12.821]]}, "structure_after_r2SCAN": {"cell_angstrom": [10.5, 10.5, 30.0], "elements": "Si O O O O O Si O O O O O Si Si O Si O O O Si O O O Si O Si Si Si O O Si Si O Si Si Si O O O Si Si O Si O O Si O O O O O Si O Si O O O O Si O Si O Si O O O O O O O O O O O O O O O Hf Hf O O O O O Hf Hf Hf Hf O O O O O O O Hf O Hf Hf O Hf O Hf Hf O O O O O Hf O O O O O O Hf O O O Hf O O Hf Hf O Hf O O Hf O Hf Hf O Hf O O O O O O Hf Hf O O O O Ce Ce Ta O O O O O O O O O O O O Ta Ce Ce Ce Ce O", "tags": "1101111100111111100001001000011101100010000010000010101010100010111001111112221212212121112122112122222122211121121221121211111222122122111222111111111111111111111111111", "positions_angstrom": [[0.631, 1.316, 11.539], [8.319, 0.855, 14.633], [5.498, 1.942, 7.919], [5.48, 7.625, 11.975], [0.297, 9.47, 14.238], [3.657, 7.556, 10.115], [2.448, 6.687, 9.559], [2.508, 7.214, 19.125], [8.62, 5.064, 6.82], [3.021, 6.167, 8.126], [5.816, 8.343, 15.116], [-0.342, 6.915, 14.772], [4.917, 8.361, 10.66], [7.269, 3.598, 12.75], [6.939, 4.456, 14.107], [0.967, 5.724, 11.896], [7.406, 4.708, 11.574], [2.45, 4.68, 5.917], [6.457, 4.384, 8.149], [3.416, 8.642, 6.381], [3.221, 0.674, 7.559], [8.281, 5.87, 9.39], [1.993, 8.897, 7.177], [6.089, 3.212, 7.097], [1.345, 2.442, 12.407], [8.752, 9.887, 7.442], [2.376, 6.126, 6.611], [6.188, 8.374, 7.932], [5.011, 3.895, 6.094], [3.762, 1.636, 10.018], [5.123, 1.619, 13.37], [3.365, 0.556, 11.153], [9.232, 0.253, 6.142], [8.6, 5.687, 10.973], [9.347, 1.589, 13.641], [0.744, 7.982, 7.703], [3.233, 3.182, 7.912], [9.786, 8.64, 7.614], [1.101, 7.559, 9.232], [7.53, 5.58, 7.936], [8.826, 3.444, 6.721], [0.48, 1.343, 7.76], [0.002, 1.269, 6.2], [3.533, 9.895, 5.35], [2.071, 5.615, 10.702], [3.462, 3.5, 6.313], [7.404, 2.807, 6.25], [4.726, 8.61, 7.314], [8.807, 0.345, 8.761], [3.287, 2.171, 5.406], [5.164, 6.877, 17.28], [3.953, 1.818, 8.461], [1.778, 0.215, 11.11], [2.821, 0.724, 5.953], [4.447, 2.423, 14.587], [9.991, 2.781, 5.793], [8.027, 8.681, 13.724], [9.069, 2.975, 8.263], [4.576, 7.706, 16.061], [6.768, 6.92, 7.514], [9.789, 1.638, 8.82], [0.836, 6.633, 6.773], [7.392, 4.742, 15.708], [7.237, 9.408, 7.268], [4.348, 9.821, 10.996], [-0.089, 1.932, 10.243], [1.529, 3.994, 15.853], [3.229, 7.18, 5.7], [1.272, 0.677, 5.439], [10.084, 5.094, 11.275], [3.776, 6.67, 15.048], [6.086, 8.498, 9.539], [7.822, 5.449, 21.15], [0.028, 1.931, 14.696], [7.405, 1.936, 21.105], [8.679, 5.47, 24.694], [0.622, 5.476, 24.733], [6.19, 3.728, 22.925], [0.901, 1.705, 19.55], [-0.526, 0.221, 24.314], [1.886, 3.608, 19.155], [8.716, 3.72, 22.736], [0.623, 8.97, 24.733], [4.734, 9.003, 21.002], [3.424, 5.482, 24.675], [8.555, 0.311, 20.496], [2.054, 8.975, 23.198], [8.447, 3.642, 20.542], [-0.092, 3.856, 17.185], [2.22, 9.035, 21.021], [3.425, 1.982, 24.676], [7.586, 9.126, 21.139], [8.716, 7.222, 22.737], [3.465, 7.227, 22.716], [5.934, 0.27, 13.651], [7.923, 0.9, 18.703], [7.307, 5.478, 23.221], [-0.587, 4.352, 19.109], [7.306, 1.978, 23.22], [-0.526, 7.223, 24.315], [6.192, 7.23, 22.925], [4.715, 0.23, 24.308], [3.424, 8.979, 24.672], [1.077, 8.785, 19.383], [-0.524, 3.722, 24.315], [0.936, 0.222, 22.915], [3.464, 3.725, 22.72], [7.909, 6.213, 18.48], [2.131, 0.799, 15.832], [2.241, 5.434, 21.101], [4.716, 3.729, 24.308], [-0.638, 2.132, 20.644], [8.683, 2.877, 12.942], [5.864, 5.48, 24.738], [3.59, 8.893, 16.447], [0.938, 3.725, 22.918], [8.679, 8.978, 24.692], [4.0, 7.272, 20.635], [8.592, 8.64, 18.86], [0.626, 1.971, 24.733], [6.267, 4.329, 16.738], [4.716, 7.23, 24.305], [4.415, 5.058, 19.71], [8.455, 9.401, 16.247], [1.16, 5.64, 19.42], [5.995, 5.498, 18.498], [2.225, 1.827, 21.07], [2.055, 1.975, 23.201], [5.866, 1.981, 24.743], [6.188, 0.231, 22.926], [3.42, 3.585, 20.587], [5.864, 8.981, 24.739], [2.054, 5.477, 23.2], [3.757, 0.137, 20.563], [0.936, 7.225, 22.914], [7.306, 8.981, 23.219], [4.861, -0.054, 18.835], [5.963, 7.007, 19.987], [0.653, 5.85, 17.31], [3.463, 0.228, 22.72], [8.684, 1.972, 24.689], [8.714, 0.218, 22.734], [7.961, 7.332, 20.354], [3.676, 0.284, 17.216], [0.679, 7.321, 12.231], [7.586, 6.357, 15.53], [1.504, 5.095, 13.303], [8.832, 4.071, 16.05], [6.715, 6.936, 13.492], [1.742, 6.067, 15.277], [6.927, 10.027, 15.164], [8.482, 6.998, 11.959], [3.734, 1.23, 12.573], [5.858, 0.294, 16.407], [-0.106, 7.142, 19.872], [2.294, 0.146, 18.834], [0.129, 1.919, 17.626], [4.662, 2.046, 20.405], [9.907, 0.656, 12.413], [-0.051, 10.347, 19.912], [4.202, 2.152, 17.506], [6.955, 3.781, 19.208], [0.512, 8.86, 17.341], [9.886, 8.126, 13.427], [0.0, 0.125, 16.212], [9.06, 7.492, 17.262], [2.262, 2.461, 14.391], [6.071, 1.861, 18.49], [6.05, 2.605, 12.452]]}, "run_times": ["melt and quench of 2 cells with the learned potential PET-MAD, 64 runs (169 atoms): 2,068 to 5,326 s each on 4 vCPUs (AMD EPYC, Intel Xeon).", "r²SCAN relaxation, 127 runs (169 atoms): 461 to 5,617 s each on 16 vCPUs (AMD EPYC, Intel Xeon).", "HSE06 single point, 4 runs (169 atoms): 771 to 1,297 s each on 16 vCPUs (AMD EPYC, Intel Xeon)."]}